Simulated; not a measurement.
{"material": "amorphous Ta₅₅Hf₄₅ oxide", "family": "amorphous high-κ oxides", "design": {"base": "Hf", "second": "Ta", "second_percent": 55, "third": null, "third_percent": 0, "fourth": null, "fourth_percent": 0, "nitrogen": 0}, "nominal_atomic_percent": {"Hf": 13.74, "O": 69.47, "Ta": 16.79}, "method": "One cell of this glass, which learned potentials quenched from the melt and DFT then relaxed. One cell's values scatter about the glass's. Springs kept the hot anions from pairing. So fast a quench leaves more disorder than a real glass has, and the composition may really crystallise or unmix. VASP then calculated the cells in r²SCAN+rVV10 at one k-point, without spin. A cell counts as relaxed if no force is over 0.15 eV/Å. A learned potential proposes how the ions follow a strain or a field, and directions in which it slides are pinned. That can leave one cell's modulus a fifth too high. The moduli are Voigt's averages, an upper bound. Neighbours are counted within 1.32 times the cation's usual distance to its three nearest anions, and their means are over the cations. The mean bond length averages each kind of bond's median. The formation energy is from the elements' crystals and molecules, whose runs had their own cutoff and k-meshes, with no correction. The electrons' responses are plain r²SCAN's. The spectrum is of independent electrons on a finer mesh, with the empty bands raised by HSE06's shift. Tauc's line is fitted where α is 30,000 to 200,000 per cm, and no gap is given where it ends well below the cells' lowest transitions. The index is at 633 nm, from ε∞ in a finite field, with that spectrum's dispersion.", "check_against_measurements": {"summary": "Against measurements on dense films and bulk glasses of oxides and oxynitrides, this method's mean error, and its root-mean-square error in a change, were: density 1% low and 5% (45 cases); Young's modulus 18% low and 21% (29 cases); index 1% high and 3% (34 cases); dielectric constant κ 3% low and 37% (76 cases); Tauc gap 13% low and 23% (31 cases, and 1 with no value). Over amorphous materials of all sorts, they were 1% high and 2% for 50 bond lengths, and 1% high and 13% for 53 coordination numbers. No formation energy or thermal conductivity was compared.", "properties": {"density": {"bar": "met", "least_change_taken_as_resolved": "12%"}, "Young's modulus": {"bar": "missed, with an error in a change of 21% (23% among films), against a bar of 11% and 64% for predicting no change", "least_change_taken_as_resolved": "26%"}, "refractive index": {"bar": "missed, with an error in a change of 4.1% among films, against a bar of 3.5% and 19% for predicting no change", "least_change_taken_as_resolved": "7%"}, "dielectric constant κ": {"bar": "missed, with an error in a change of 37% (45% among films), against a bar of 15% and 90% for predicting no change", "least_change_taken_as_resolved": "57%"}, "Tauc gap": {"bar": "missed, with an error in a change of 23%, against a bar of 9% and 39% for predicting no change", "least_change_taken_as_resolved": "26%"}, "mean bond length": {"bar": "missed, with an error in a change of 2.7% among films, against a bar of 2% and 22% for predicting no change", "least_change_taken_as_resolved": "4%"}, "mean coordination number": {"bar": "missed, with an error in a change of 13% (15% among films), against a bar of 10% and 69% for predicting no change", "least_change_taken_as_resolved": "17%"}}}, "atoms_in_the_cell": {"Hf": 14, "O": 68, "Ta": 16}, "density_g_per_cm3": 8.278, "youngs_modulus_gpa": 117.674, "mean_coordination": 5.967, "mean_bond_length_angstrom": 2.033, "formation_energy_ev_per_atom": -3.323, "static_dielectric_constant": 19.114, "refractive_index": 2.089, "tauc_gap_ev": 4.928, "bulk_modulus_gpa": 100.179, "shear_modulus_gpa": 45.113, "electronic_dielectric_constant": 4.208, "hse06_gap_between_levels_at_gamma_ev": 4.782, "failures": [], "structure_from_the_learned_potential": {"cubic_cell_side_angstrom": 10.974, "positions_angstrom": {"Hf": [[4.985, 6.921, 7.022], [5.869, 7.014, 3.41], [3.704, 10.293, 3.966], [10.554, 5.311, 0.917], [10.471, 3.46, 9.247], [5.622, 1.519, 10.628], [10.726, 9.211, 8.8], [4.333, 4.251, 8.92], [10.946, 9.491, 3.55], [4.912, 9.444, 0.563], [7.31, 8.634, 9.028], [6.628, 9.919, 5.381], [1.812, 4.965, 6.691], [0.535, 1.695, 1.317]], "O": [[4.727, 7.61, 1.801], [3.369, 5.45, 2.368], [0.893, 7.762, 7.936], [8.948, 5.936, 5.89], [9.35, 4.851, 10.232], [7.514, 2.146, 0.396], [5.196, 6.31, 5.216], [5.655, 0.18, 1.111], [8.476, 9.789, 6.355], [7.538, 6.792, 9.536], [9.93, 2.193, 6.629], [7.807, 0.82, 5.478], [10.474, 8.208, 5.196], [10.896, 2.436, 3.095], [3.458, 10.085, 2.03], [9.684, 0.021, 8.473], [9.926, 0.868, 0.547], [0.342, 3.431, 0.181], [7.528, 8.128, 4.625], [9.012, 4.302, 1.932], [10.391, 0.106, 4.657], [5.87, 5.457, 8.152], [9.196, 8.082, 7.999], [2.484, 3.734, 5.143], [5.138, 8.521, 8.917], [4.699, 2.891, 4.236], [3.053, 8.415, 0.096], [8.573, 4.302, 7.946], [1.931, 0.643, 0.169], [9.76, 7.12, 0.684], [5.093, 2.955, 1.194], [0.056, 4.312, 5.279], [0.467, 9.306, 10.651], [7.085, 2.382, 3.057], [2.154, 10.197, 8.764], [0.542, 5.202, 2.72], [0.917, 1.982, 8.896], [0.264, 10.03, 6.878], [6.735, 8.734, 0.135], [5.491, 2.402, 6.463], [3.011, 3.382, 7.526], [5.954, 4.9, 2.782], [2.96, 0.934, 4.945], [3.373, 5.813, 7.724], [7.874, 3.513, 5.295], [0.879, 10.874, 2.325], [6.929, 0.198, 9.565], [2.449, 2.966, 2.495], [8.95, 2.246, 9.229], [4.011, 5.468, 10.503], [4.326, 10.812, 9.909], [5.082, 8.865, 4.318], [9.277, 9.406, 2.4], [6.1, 3.345, 9.371], [1.938, 9.398, 4.611], [8.903, 9.447, 10.24], [6.838, 7.934, 7.041], [3.359, 8.553, 6.856], [0.211, 4.602, 7.781], [6.879, 4.91, 0.26], [7.471, 7.264, 2.225], [1.438, 6.105, 0.37], [1.095, 8.349, 2.214], [5.568, 0.379, 4.362], [3.498, 0.885, 7.546], [5.492, 10.31, 6.943], [1.732, 6.633, 5.579], [3.766, 2.412, 9.888]], "Ta": [[4.278, 3.776, 2.609], [4.06, 9.92, 8.106], [8.469, 8.338, 1.106], [8.702, 0.645, 10.08], [8.745, 7.758, 6.079], [1.429, 8.339, 6.238], [1.696, 9.6, 0.997], [6.592, 2.108, 4.822], [7.341, 3.646, 1.62], [2.445, 1.096, 9.313], [1.038, 3.759, 3.687], [9.351, 4.052, 6.257], [3.18, 6.526, 0.779], [7.428, 4.929, 9.433], [3.667, 2.274, 6.024], [9.744, 0.305, 6.363]]}}, "structure_relaxed_by_dft": {"cubic_cell_side_angstrom": 10.915, "positions_angstrom": {"Hf": [[4.956, 6.87, 7.002], [5.854, 6.982, 3.424], [3.65, 10.274, 3.958], [10.516, 5.279, 0.915], [10.367, 3.417, 9.186], [5.598, 1.49, 10.565], [10.694, 9.148, 8.713], [4.331, 4.178, 8.812], [10.862, 9.482, 3.508], [4.879, 9.391, 0.599], [7.248, 8.66, 8.959], [6.56, 9.846, 5.424], [1.776, 4.945, 6.655], [0.641, 1.748, 1.326]], "O": [[4.717, 7.558, 1.79], [3.335, 5.421, 2.369], [0.879, 7.66, 7.844], [8.976, 5.904, 5.797], [9.269, 4.806, 10.212], [7.504, 2.071, 0.422], [5.186, 6.241, 5.198], [5.612, 0.19, 1.151], [8.502, 9.711, 6.131], [7.49, 6.81, 9.518], [9.916, 2.213, 6.616], [7.717, 0.866, 5.64], [10.456, 8.143, 5.122], [10.846, 2.487, 3.069], [3.432, 10.021, 2.034], [9.588, 10.901, 8.385], [9.968, 0.914, 0.502], [0.371, 3.449, 0.153], [7.446, 8.027, 4.563], [8.981, 4.258, 1.951], [10.358, 0.179, 4.61], [5.858, 5.425, 8.113], [9.113, 8.075, 7.916], [2.532, 3.784, 5.081], [5.085, 8.376, 8.853], [4.653, 2.836, 4.216], [3.045, 8.365, 0.072], [8.52, 4.3, 7.93], [1.966, 0.638, 0.148], [9.743, 7.08, 0.625], [5.086, 2.907, 1.191], [0.108, 4.277, 5.27], [0.453, 9.261, 10.573], [7.048, 2.342, 3.121], [2.115, 10.119, 8.718], [0.516, 5.267, 2.734], [0.848, 1.926, 8.844], [0.286, 9.974, 6.814], [6.697, 8.715, 0.137], [5.393, 2.562, 6.506], [2.869, 3.311, 7.489], [5.93, 4.841, 2.8], [2.818, 0.983, 4.858], [3.366, 5.746, 7.667], [7.808, 3.542, 5.322], [0.887, 10.847, 2.303], [6.886, 0.128, 9.54], [2.415, 2.936, 2.404], [8.855, 2.198, 9.138], [4.012, 5.375, 10.418], [4.309, 10.724, 9.864], [5.043, 8.837, 4.311], [9.197, 9.354, 2.372], [6.095, 3.31, 9.352], [1.922, 9.358, 4.563], [8.871, 9.399, 10.178], [6.793, 7.938, 6.959], [3.348, 8.51, 6.789], [0.163, 4.596, 7.746], [6.836, 4.871, 0.32], [7.441, 7.16, 2.187], [1.452, 6.061, 0.355], [1.055, 8.31, 2.198], [5.458, 0.412, 4.517], [3.461, 0.831, 7.454], [5.561, 10.263, 7.069], [1.771, 6.567, 5.472], [3.762, 2.38, 9.798]], "Ta": [[4.266, 3.754, 2.594], [4.029, 9.817, 8.092], [8.417, 8.258, 1.07], [8.672, 0.624, 10.063], [8.694, 7.713, 6.004], [1.399, 8.26, 6.135], [1.684, 9.554, 0.979], [6.536, 2.146, 4.905], [7.316, 3.58, 1.653], [2.416, 1.091, 9.216], [1.062, 3.805, 3.652], [9.33, 4.054, 6.258], [3.197, 6.471, 0.745], [7.385, 4.937, 9.434], [3.593, 2.267, 5.968], [9.703, 0.33, 6.321]]}}, "run_times": ["melt and quench on the learned potential PET-MAD-S 1.6, 6 runs (98 to 102 atoms): 3,656 to 4,637 s each on 4 vCPUs (Intel Xeon).", "r²SCAN+rVV10 relaxation in VASP, 6 runs (98 to 102 atoms): 381 to 3,052 s each on 16 vCPUs (AMD EPYC, Intel Xeon).", "r²SCAN response to a field in VASP, 4 runs (98 to 102 atoms): 1,253 to 2,484 s each on 16 vCPUs (AMD EPYC, Intel Xeon).", "r²SCAN+rVV10 force constants in VASP, 4 runs (98 to 102 atoms): 542 to 942 s each on 16 vCPUs (AMD EPYC, Intel Xeon).", "r²SCAN+rVV10 elastic constants in VASP, 6 runs (98 to 102 atoms): 823 to 1,348 s each on 16 vCPUs (AMD EPYC, Intel Xeon).", "HSE06 levels in VASP, 4 runs (98 to 102 atoms): 168 to 275 s each on 16 vCPUs (AMD EPYC, Intel Xeon).", "r²SCAN optical spectrum in VASP, 4 runs (98 to 102 atoms): 431 to 708 s each on 16 vCPUs (AMD EPYC, Intel Xeon)."]}